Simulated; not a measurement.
{"formula": "BaSrNiIr", "space_group": "R3m", "property": "Mössbauer parameters", "of": {"nucleus": "193Ir"}, "method": {"name": "r²SCAN+rVV10", "program": "our DFT code", "known_error": "In our tests its isomer shifts missed 7 measured ones by 0.12 mm/s on average, of a range of 2.5, but none was in an alloy."}, "notes": ["The parameters are for atoms at rest. They are calculated with harder PAW data than usual. Velocities are for the γ ray of 73 keV. The splitting has the sign of eQVzz, for the ground level's tabulated quadrupole moment Q of +751 mb (Stone, IAEA, INDC(NDS)-0833, 2021).", "The hyperfine field rests on the calculated magnetic order, leaves out its orbital and dipolar parts, which can be as large, and isn't given as a value. It has hardly been tested at this nucleus, and may be several times off.", "The isomer shift is against Ir metal, from the density at the nucleus by a straight line that is fitted to the measured shifts of 7 sites. So few sites make the known error itself unsure, and five of them are complex ions, which we calculated in salts of our own choice. We have compared this nucleus's splitting with measurement in only one oxide, where they agreed.", "Spin–orbit coupling is left out, which can move the gradients at and beside Ir. In our tests it moved some heavy elements' by next to nothing, and Bi's in Bi₂Se₃ by over half.", "The gradients are those of the magnetic state, whose order, uneven filling of the orbitals or slight distortion can give a site a gradient or an asymmetry that the structure's symmetry forbids.", "In our repeats, our DFT code's and VASP's largest splittings of this nucleus differed by over a quarter in 8 of 34 crystals."], "caution": "The crystal's structure or ground state is in some doubt; see the notes after the results.", "values": {"sites": {"Ir": {"isomer_shift_mm_per_s": 2.17, "contact_hyperfine_field_T": null}}}, "structure": {"cell": {"a": 4.209, "c": 24.632}, "sites": [["Ba", "3a", 0, 0, 0], ["Sr", "3a", 0, 0, 0.1627], ["Ni", "3a", 0, 0, 0.4181], ["Ir", "3a", 0, 0, 0.7503]], "relaxed_in": "r²SCAN+rVV10", "starting_structure": "a calculated one from the Alexandria database"}, "ground_state": {"method": "r²SCAN+rVV10", "program": "our DFT code", "energy_above_hull_meV_per_atom": 15, "magnetic_order": "ferromagnetic", "kind_of_order_is_decided_in_this_method": false}, "notes_on_the_results": {"notes": ["At Ir the calculation gives a contact hyperfine field of +17.1 T, counted as positive along the crystal's net spin moment.", "By Löwdin's projections, Ir's d orbitals hold 8.22 electrons, and dxy + dx²−y² − (dxz + dyz)/2 − dz² is −0.25, with z along the axis of Vzz. These counts move charge from anions to cations, so they compare only between sites with like neighbours, and to about 0.03 electron. A positive imbalance makes Vzz more positive, but uneven p orbitals, which aren't counted, often outweigh it.", "The remaining notes are on the crystal's structure and ground state.", "The magnetic order is undecided, since a rougher run with opposed spins, which are slight within the atomic spheres, ended near or below parallel spins and wasn't followed up. DFT often gives a metal weak moments that the real one lacks, so this one's may not be real."]}, "run_times": {"this_property": ["Our DFT code, r²SCAN+rVV10 single point with electric field gradients (4 atoms, 10,584 k-points, spin-polarised, 800 eV cutoff): 24 min on 32 vCPUs (Intel Xeon).", "Our DFT code, r²SCAN+rVV10 single point with electric field gradients (4 atoms, 3,200 k-points, spin-polarised, 800 eV cutoff): 5.7 min on 16 vCPUs (AMD EPYC).", "Our DFT code, r²SCAN+rVV10 single point, 2 runs (4 atoms, 2,048 k-points, spin-polarised): 62 s to 1.8 min each on 16 vCPUs (AMD EPYC).", "Together these used 15 vCPU-hours."]}}